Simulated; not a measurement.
{"formula": "CaBiTi(PO4)3", "space_group": "R3c", "property": "relaxed structure and formation energy", "method": {"name": "r²SCAN", "program": "dft", "known_error": "On oxides and halides in our tests, it missed measured formation enthalpies by 0.07 eV per atom and volumes by 1% on average. Its competing phases and elements may have used any of our builds. Put on one zero, their energies agreed within 0.13 meV per atom in nine of ten, but about one magnetic run in fifty ended in another state."}, "notes": ["The values with spin–orbit coupling rest on a further run, with no atom moved. All the others leave it out. In our tests on four compounds of Pb, formation energies lay 0.12 eV per atom below measured enthalpies on average without the coupling, and 0.03 below with it.", "The hull is built from a list of measured and predicted phases of these elements, in the same method. Most of those were relaxed by a learned potential and then loosely by DFT, which in a few left the potential's cell as it was.", "In our tests the cohesive energies of 22 transition metals missed by 0.4 eV per atom on average, and a compound carries its elements' errors in proportion.", "Without spin–orbit coupling, which lowers free atoms of Tl, Pb, Bi and Po, the cohesive energy is too high.", "A label such as O1 counts that element's sites, in the structure's order.", "Our list of phases has no other structure of this formula, so none was compared.", "The relaxed crystal is itself among the listed phases, one from the Materials Project.", "The gap in r²SCAN is typically 20 to 30% too narrow, by our tests."], "caution": "Some of these results are doubtful; see the notes after them.", "values": {"formation_energy_eV_per_atom": -2.555, "energy_above_hull_meV_per_atom": 93, "cohesive_energy_eV_per_atom": 5.52, "band_gap_eV": 1.85, "gap_is_direct": true, "least_direct_gap_eV": 1.85, "density_g_per_cm3": 4.04, "volume_Å3_per_atom": 13.3, "magnetic_order": "none", "formation_energy_with_spin_orbit_eV_per_atom": -2.525, "band_gap_with_spin_orbit_eV": 1.84, "least_direct_gap_with_spin_orbit_eV": 1.84, "dimensions_of_bonding": 3, "is_polar": true, "nearest_neighbours_Å": {"P–O": 1.51, "Ti–O": 1.93, "Bi–O": 2.26, "Ca–O": 2.37}, "neighbours": {"Ca": "6 O (3 at 2.37 and 3 at 2.39 Å)", "Bi": "6 O (3 at 2.26 and 3 at 2.28 Å)", "Ti": "6 O (3 at 1.93 and 3 at 2.09 Å) [TiO₆ octahedron, angles 76 to 95°]", "P": "4 O at 1.51 to 1.59 Å", "O1": "1 P at 1.55 Å, 1 Ti at 2.09 Å (P–O–Ti 133°) and 1 Ca at 2.37 Å", "O2": "1 P at 1.51 Å and 1 Bi at 2.28 Å (P–O–Bi 116°)", "O3": "1 P at 1.53 Å, 1 Bi at 2.26 Å and 1 Ca at 2.39 Å", "O4": "1 P at 1.59 Å and 1 Ti at 1.93 Å (P–O–Ti 168°)"}, "shortest_distances_of_other_pairs_Å": {"Ca–Ti": 3.31, "Ca–Bi": 3.43, "Bi–Ti": 3.72}, "lowest_mixture_of_other_formulas": [{"formula": "CaTi4(PO4)6", "space_group": "R-3", "share_of_atoms": 0.389, "formation_energy_eV_per_atom": -2.848, "structure_is_from": "the Materials Project"}, {"formula": "BiPO4", "space_group": "P2_1/c", "share_of_atoms": 0.333, "formation_energy_eV_per_atom": -2.089, "structure_is_from": "the Materials Project"}, {"formula": "Ca2P2O7", "space_group": "P4_1", "share_of_atoms": 0.244, "formation_energy_eV_per_atom": -3.003}, {"formula": "TiO2", "space_group": "I4_1/amd", "share_of_atoms": 0.033, "formation_energy_eV_per_atom": -3.326, "structure_is_from": "the Materials Project"}], "energy_above_that_mixture_meV_per_atom": 93}, "structure": {"cell": {"a": 8.902, "c": 20.927}, "sites": [["Ca", "6a", 0, 0, 0.0086], ["Bi", "6a", 0, 0, 0.1725], ["Ti", "6a", 0, 0, 0.3504], ["P", "18b", 0.0191, 0.3499, 0.4172], ["O", "18b", 0.0162, 0.1747, 0.4206], ["O", "18b", 0.0696, 0.4209, 0.3504], ["O", "18b", 0.1544, 0.4939, 0.7612], ["O", "18b", 0.1549, 0.4757, 0.4685]], "relaxed_in": "r²SCAN", "before_relaxation": {"source": "a calculated one from the Materials Project", "space_group": "R3c", "cell": {"a": 9.068, "c": 22.274}, "sites": [["Ca", "6a", 0, 0, 0], ["Bi", "6a", 0, 0, 0.1495], ["Ti", "6a", 0, 0, 0.3454], ["P", "18b", 0.0421, 0.3566, 0.4146], ["O", "18b", 0.0303, 0.1803, 0.4206], ["O", "18b", 0.1229, 0.4308, 0.3545], ["O", "18b", 0.1417, 0.4693, 0.7463], ["O", "18b", 0.1598, 0.477, 0.4686]]}}, "notes_on_the_results": {"notes": ["DFT reaches this structure both by itself and after a learned potential has taken the relaxation's first steps. No distortion of lower symmetry was looked for, except any that an order of spins or orbitals brings, so the crystal may be unstable against one.", "The crystal's relaxation moved far from the starting structure.", "Through its 6 O, Ca shares faces with 1 Bi and 1 Ti, and corners with 6 P. Through its 6 O, Bi shares a face with 1 Ca, and corners with 6 P. Through its 6 O, Ti shares a face with 1 Ca, and corners with 6 P. Through its 4 O, P shares corners with 2 Ca, 2 Bi and 2 Ti.", "The formation energy is relative to fcc Ca, rhombohedral Bi, ω-Ti (lower in r²SCAN than its usual form), black P (measured enthalpies usually start from red P or else from white P, which lies higher) and O₂ molecules.", "The TiO₂ in the mixture lies 14 meV per atom below its usual form, which is in space group P4_2/mnm (COD 9001681).", "No moments survive from a start with parallel spins.", "The band gap is direct, at Γ."]}, "run_times": {"relaxation_and_ground_state": ["The learned potential PET-MAD, first guess at the structure, which DFT may not use (36 atoms): 13 s on 4 vCPUs (Intel Xeon).", "r²SCAN single point, 3 runs (36 atoms): from 28 s (16 k-points) to 89 s (3×3×3 k-mesh, spin-polarised) on 4 vCPUs (Intel Xeon), summing to 2.9 min.", "r²SCAN single point (36 atoms, 108 k-points): 19 s on 16 vCPUs (Intel Xeon).", "r²SCAN relaxation, 3 runs (36 atoms): from 9 s (3×3×3 k-mesh, 7 steps) to 10 s (16 k-points, 2 steps) on 16 vCPUs, summing to 29 s.", "r²SCAN single point with band energies, 2 runs (36 atoms, 3×3×3 k-mesh): 18 s (bands at 16 k-points) and 48 s (bands at 35 k-points) on 16 vCPUs (Intel Xeon).", "r²SCAN+SOC single point with band energies (36 atoms, 16 k-points, bands at 8 k-points): 34 s on 16 vCPUs (Intel Xeon).", "Together these used 52 vCPU-minutes."]}}